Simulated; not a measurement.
{"formula": "Y2AgSi3", "space_group": "Fmmm", "property": "optical response and colour of a metal", "method": {"name": "r²SCAN", "program": "dft", "known_error": "In our tests on 21 metals, its reflectance near 633 nm missed the measured one by 4 percentage points in the median, but by 19 to 28 in copper, TiN and AuAl₂, and in an earlier test by 38 in VN."}, "notes": ["The spectrum is that of independent particles, without local fields or spin–orbit coupling. The free electrons' damping isn't calculated, but taken as 0.1 eV. The transitions between bands are smeared by 0.1 eV, and their lifetimes, which would smooth peaks and dips, are left out.", "A reflectance is a flat surface's at normal incidence, and the colour is that of its mirror reflection in daylight. They and ε are means over polarisations. The film is free-standing and has that mean ε, and the sunlight is AM1.5G. The sphere is far smaller than the wavelength, and a value for a range is a mean over photon energy. The dip is the lowest clear local minimum from 390 to 750 nm, and its place is only rough.", "The lowest plasmon is taken as the first energy at which ε₁ rises through zero with an ε₂ under 2, or under 5 if that zero is sharp. The strongest peak of energy loss can lie far higher. Over 8 eV ε₁ often grazes zero, so the plasmon can be many eV wide, and another zero could have counted. Its energy hasn't been tested against measurement."], "structure": {"cell": {"a": 8.174, "b": 8.214, "c": 14.197}, "sites": [["Y", "8f", 0.25, 0.25, 0.25], ["Y", "8g", 0.2423, 0, 0], ["Ag", "8i", 0, 0, 0.3341], ["Si", "8i", 0, 0, 0.1639], ["Si", "16m", 0, 0.2466, 0.0819]], "relaxed_in": "r²SCAN", "starting_structure": "a calculated one from the Open Quantum Materials Database"}, "values": {"unscreened_plasma_energy_of_free_electrons_eV": 2.79, "least_unscreened_plasma_energy_over_polarisations_eV": 2.65, "polarisation_of_plasmon_and_onset": "along b", "lowest_plasmon_eV": 15.36, "interband_onset_eV": null, "reflectance_percent": {"450 nm": 44, "550 nm": 52, "633 nm": 53, "650 nm": 53}, "permittivity_at_633_nm": {"ε1": 3.5, "ε2": 22}, "dip_in_reflectance": {"wavelength_nm": 450, "reflectance_percent": 44}, "interband_ε2": {"0.5 eV": 64, "0.75 eV": 22, "1 eV": 16, "1.25 eV": 21, "1.5 eV": 20, "2 eV": 21, "3 eV": 15, "5 eV": 8.4}, "colour_CIELAB": {"L*": 77, "a*": -1, "b*": 7, "C*": 7}, "sunlight_absorbed_by_an_opaque_piece_percent": 49, "daylight_through_a_10_nm_film_percent": 24, "width_of_hyperbolic_range_eV": 0.0, "absorption_of_a_small_sphere_in_water_um2_per_um3": {"400 to 700 nm": 14, "700 to 1350 nm": 5.0}, "mean_interband_ε2_from_800_to_2500_nm": 24}, "ground_state": {"method": "r²SCAN", "program": "dft", "energy_above_hull_meV_per_atom": 0, "magnetic_order": "none"}, "notes_on_the_results": {"notes": ["The free electrons' plasma energy is 2.79 eV (2.6 along a, 3.0 along b and 2.7 along c). The plasmon is given for light polarised along b, where the crystal conducts best. That polarisation's ε₁ first rises through zero at 0.91 eV, but with an ε₂ of 20 that is too damped to count as a plasmon. The lowest zero that is sharp, or has little loss, is the plasmon at 15.36 eV.", "Up to 8 eV, the mean ε₂ of the transitions between bands has a local peak of 24 at 1.8 eV. For light polarised along b, the ε₂ of the transitions between bands is already over 1 at 0.3 eV, the lowest energy that is looked at, so no onset is given. A clear window, in which it stays under 1 just above the plasmon, is looked for only where the plasmon lies under 5 eV.", "At 633 nm, depending on the polarisation, it reflects 51% along a, 55% along b and 53% along c, a contrast of 4 points.", "The absorption of a small sphere of it in water has no strong, clear peak between 0.5 and 5 eV, but rises to 60 μm² per μm³ by 5 eV. The sphere's plasmon needs ε₁ near −3.5 and a small ε₂.", "From 5.88 eV to 6.76 eV, ε₁ is negative for one polarisation and positive for another, and that is the widest of several such stretches. But to count as hyperbolic it has to be larger in size than ε₂ in both, and no such range is 0.05 eV wide. Within that stretch it comes nearest at 6.24 eV, where ε is 0.79 + 6.1i along a, −3.6 + 6.4i along b and −3.8 + 5.4i along c."]}, "run_times": {"this_property": ["r²SCAN single point with independent-particle optics (12 atoms, 243 k-points, 89 empty bands): 27 min on 4 vCPUs (AMD EPYC)."]}}